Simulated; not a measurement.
{"material": "amorphous MgAl₂O₄", "defect": "B in place of Al", "method": "These results are calculated by density functional theory, in the hybrid HSE06 unless a key names another functional. The film is modelled by 6 periodic cells, with no surface, which were chosen from 8 for a low energy and a wide gap. First the learned potential PET-MAD-S 1.6 quenched them from the melt at about 60 K/ps, with springs to keep hot anions from pairing. r²SCAN then aged each by keeping whichever of over 100 local disturbances lowered it, and r²SCAN+rVV10 relaxed it to zero stress. Plain r²SCAN then relaxed its atoms once more. Each site is a random Al atom of a cell. The film only relaxes about the defect, and isn't melted or annealed with it, so an impurity that was there during growth may be bonded otherwise. Our plane-wave PAW DFT code relaxed each charge at fixed volume and spin, first in r²SCAN (500 eV) from distorted starts and from the neighbouring charges' structures, and then in HSE06 (450 eV) from the best of those, at the k-point (¼, ¼, ¼), with Γ too for the band edges. Spin–orbit coupling and zero-point motion are left out. Charged cells have Kumagai and Oba's correction, and vertical levels that of Gake et al., both in our own code, with the film's dielectric constants from perturbation theory in r²SCAN, at Γ in one to three of its cells.", "known_error": "In our tests, mostly on vacancies, H and main-group guests in oxides and nitrides, a site's thermodynamic level in HSE06 moved by 0.05 eV in VASP at the same structures (root mean square), by 0.2 in a cell four times as large, and by 0.2 with 60% more starts, which moved a mean of six sites by 0.1. Most hardly moved, and a few by 1 eV or more. Those starts moved HSE06's vertical levels by 0.4 eV, and formation energies in both HSE06 and r²SCAN by 0.2, apart from two sites in Si₃N₄. Where we compared them, HSE06's gaps of such cells lay from about 1.5 eV under measured ones (SiO₂ and AlN) to about 1 over (Nb₂O₅), so whether a level near an edge is in a real film's gap isn't settled.", "check_against_measurements": "In HSE06, eleven vertical levels in amorphous oxides were 0.9 eV from measured absorption, photoemission and detrapping energies (root mean square), which misses our bar of 0.6, though an absorption also has the attraction that these leave out. The error in a change was 1.2 eV, against 2.1 for predicting none. HSE06's thermodynamic levels in two silicate glasses failed against redox potentials in melts: under 80% of pairs were in order, and changes were worse than predicting none. A melt compensates each charge and these cells don't, and the errors follow the defect's charge, by about 1 eV for each unit.", "definitions": "A level is the Fermi level at which two relaxed charges are equal in energy, whatever barrier lies between them. A vertical level keeps the atoms of its first charge, and has no attraction between electron and hole. Each method's edges are its own highest filled and lowest empty levels of the same cell with nothing added. They can be tail states, and they and the film's own traps can lie on the miscoordinated atoms that a fast quench leaves. U is the level at which a charge gains an electron less that at which it loses one. It is given only at sites where every carrier is on or beside the defect, and the spin on the B changes in both steps with no bond between anions made or broken, so its mean needn't be the difference of the mean levels. A carrier counts as spread if under about half of it lies in a sphere of 15 atoms' volume. So small a cell can't hold a shallow, hydrogen-like state. A state with no unpaired electron is spin-restricted. Each method has its own state of each charge, which is the lowest that it found, except that one with a spread carrier has to be 0.7 eV lower to count, and one with a carrier trapped elsewhere 0.5 eV. Charges that weren't tried can be lower, as the film itself can trap further carriers. A bond is any contact within 0.45 Å of the covalent radii's sum that no third atom bridges at over 80°. Formation energies have the Fermi level at the method's own valence edge, and exchange atoms with α-rhombohedral B and fcc Al. They leave out what the glass itself gained, where undoing the defect shows a gain. If the B held all the change, its formal valence would be the charge plus 3. An atom's spin or share is that in its Voronoi cell.", "charges_tried": ["+1", "0", "−1"], "site": "4 of 6", "place_angstrom": [6.61, 6.91, 7.16], "bonds_of_the_Al_that_was_there_in_r2scan": "O at 1.72, O at 1.75, O at 1.79, O at 1.79 Å", "the_host_cells_atoms_by_number_of_bonds_in_r2scan": {"Al": {"4": 17, "5": 12, "6": 1}, "Mg": {"4": 2, "5": 10, "6": 3}, "O": {"3": 31, "4": 28, "5": 1}}, "structure_before_relaxing_made_from_the_r2scan_host": {"lattice_angstrom": [[10.444, 0.222, -0.094], [0.224, 10.214, -0.147], [-0.093, -0.145, 10.696]], "positions_angstrom": {"Al1": [1.56, 7.45, 5.1], "Al2": [9.04, 6.85, 1.68], "Al3": [9.81, 1.46, 1.77], "Al4": [3.2, 3.42, 0.84], "Al5": [8.44, 3.86, 2.87], "Al6": [8.09, 1.88, 8.45], "Al7": [9.81, 1.36, 4.62], "Al8": [7.35, 6.23, 4.12], "Al9": [9.14, 6.56, 6.67], "Al10": [1.12, 4.91, 5.64], "Al11": [6.88, 1.6, 2.47], "Al12": [9.56, 4.02, 7.74], "Al13": [4.34, 8.57, 5.95], "Al14": [4.89, 1.39, 5.29], "Al15": [9.99, 6.61, 9.59], "Al16": [1.63, 2.19, 6.66], "Al17": [5.8, 3.65, 0.7], "Al18": [0.41, 9.26, 9.66], "Al19": [5.21, 4.76, 3.37], "Al20": [2.48, 5.48, 3.13], "Al21": [4.63, 5.59, 9.39], "Al22": [2.87, 0.14, 8.32], "Al23": [5.43, 0.89, 10.17], "Al24": [9.54, 8.55, 4.09], "Al25": [2.09, 7.3, 8.08], "Al26": [8.11, 9.04, 8.88], "Al27": [4.19, 0.54, 2.51], "Al28": [6.11, 6.61, 1.08], "Al29": [0.45, 1.93, 9.69], "Mg30": [7.06, 9.34, 1.25], "Mg31": [1.3, 8.36, 2.09], "Mg32": [10.09, 9.68, 6.64], "Mg33": [7.19, 3.07, 5.45], "Mg34": [5.02, 8.3, 9.54], "Mg35": [2.17, 4.36, 9.06], "Mg36": [2.09, 2.47, 3.36], "Mg37": [4.05, 5.4, 6.24], "Mg38": [6.93, 9.64, 4.4], "Mg39": [0.44, 4.18, 1.06], "Mg40": [4.25, 7.99, 2.67], "Mg41": [4.82, 2.73, 8.03], "Mg42": [2.34, 0.21, 0.55], "Mg43": [2.3, 10.03, 4.06], "Mg44": [2.82, 6.97, 0.18], "O45": [9.09, 5.72, 8.35], "O46": [3.42, 5.05, -0.1], "O47": [1.19, 6.08, 9.14], "O48": [3.03, 9.58, 2.22], "O49": [10.14, 7.71, 5.7], "O50": [7.15, 3.19, 1.75], "O51": [6.05, 5.21, 0.01], "O52": [2.13, 6.29, 6.5], "O53": [0.07, 0.75, 0.32], "O54": [0.87, 3.11, 7.97], "O55": [8.77, 2.72, 4.21], "O56": [1.8, 3.33, 5.32], "O57": [7.84, 7.93, 4.11], "O58": [1.18, 5.92, 4.21], "O59": [5.8, 6.38, 2.85], "O60": [5.37, 2.8, 6.18], "O61": [1.35, 0.5, 9.12], "O62": [10.02, 5.01, 6.24], "O63": [6.7, 9.49, 9.87], "O64": [6.29, 1.48, 4.11], "O65": [3.06, 1.74, 1.6], "O66": [0.76, 8.47, 8.05], "O67": [2.63, 6.87, 2.15], "O68": [5.97, 6.66, 8.73], "O69": [1.65, 8.66, 0.1], "O70": [5.64, 9.43, 2.85], "O71": [3.16, 1.57, 7.33], "O72": [8.26, 0.61, 2.05], "O73": [6.42, 1.73, 8.91], "O74": [8.63, 5.62, 2.92], "O75": [0.89, 8.78, 4.16], "O76": [5.43, 9.94, 5.75], "O77": [9.87, 8.18, 2.36], "O78": [3.94, -0.04, 9.73], "O79": [4.83, 7.7, 0.66], "O80": [3.22, 8.86, 7.28], "O81": [6.76, 4.44, 4.1], "O82": [4.64, 3.85, 2.01], "O83": [7.59, 6.01, 5.95], "O84": [9.02, 10.15, 4.85], "O85": [0.5, 1.07, 3.29], "O86": [0.56, 0.92, 6.05], "O87": [10.03, 6.04, 0.49], "O88": [8.81, 0.24, 8.41], "O89": [9.7, 3.21, 1.79], "O90": [2.01, 4.08, 2.23], "O91": [7.96, 8.05, 7.43], "O92": [8.31, 2.92, 7.04], "O93": [5.66, 0.99, 1.31], "O94": [7.58, 7.48, 1.01], "O95": [4.03, 4.53, 8.05], "O96": [3.52, 1.23, 4.17], "O97": [3.22, 8.22, 4.66], "O98": [5.18, 7.06, 6.16], "O99": [3.52, 7.06, 9.07], "O100": [1.53, 3.05, 10.5], "O101": [9.43, 8.31, 9.82], "O102": [4.6, 2.6, 10.32], "O103": [3.79, 5.1, 4.29], "O104": [9.31, 2.89, 9.31], "B105": [6.61, 6.91, 7.16]}}, "gap_in_hse06_ev": 5.07, "gap_in_r2scan_ev": 3.99, "levels": [{"charges": "+1/0", "above_valence_edge_in_hse06_ev": 0.84, "below_conduction_edge_in_hse06_ev": 4.23, "above_valence_edge_in_r2scan_ev": 0.06, "notes_on_hse06": ["Here the spin changes on the atoms beside the B, and hardly on the B itself."]}, {"charges": "0/−1", "above_valence_edge_in_hse06_ev": 5.8, "below_conduction_edge_in_hse06_ev": -0.73, "above_valence_edge_in_r2scan_ev": 4.83, "notes_on_hse06": ["Here it lies above the conduction edge, so charge −1 is at best metastable."]}], "vertical_levels": [{"from_charge": "+1", "to_charge": "0", "above_valence_edge_in_hse06_ev": 2.66, "below_conduction_edge_in_hse06_ev": 2.41}, {"from_charge": "−1", "to_charge": "0", "above_valence_edge_in_hse06_ev": 3.42, "below_conduction_edge_in_hse06_ev": 1.65}], "gained_by_the_glass_itself_in_hse06_ev": 0.19, "gained_by_the_glass_itself_in_r2scan_ev": 0.24, "states_in_hse06": [{"charge": "+1", "unpaired_electrons": 1, "carriers": "on or beside the defect", "lowest_of_the_charges_tried_at_fermi_levels": "below 0.84 eV", "formation_energy_in_r2scan_ev": 1.63, "correction_included_in_hse06_ev": 0.03, "bonds_of_the_added_B": "O at 1.44, O at 1.46, O at 1.47, O at 1.54 Å", "atoms_with_most_spin": [{"atom": "O68", "spin": 0.82, "from_the_added_atom_angstrom": 1.5, "bonds": "B at 1.54, Al at 1.95 Å"}], "other_minima": [{"uncorrected_energy_over_this_in_hse06_ev": 0.33, "unpaired_electrons": 1}], "unpaired_electrons_tried_in_either_method": [1], "starts": {"HSE06": 4, "r²SCAN": 16}, "largest_force_ev_per_angstrom": 0.017, "relaxed_positions_of_atoms_that_moved_over_0.15_angstrom": {"Al1": [1.89, 7.38, 5.14], "Al2": [9.07, 6.93, 1.81], "Al5": [8.6, 3.87, 2.75], "Al6": [8.07, 1.78, 8.29], "Al9": [9.1, 6.4, 6.67], "Al12": [9.59, 3.94, 7.59], "Al13": [4.5, 8.53, 6.03], "Al21": [4.6, 5.39, 9.33], "Al24": [9.57, 8.53, 4.29], "Al26": [7.93, 9.0, 8.86], "Al29": [0.37, 1.8, 9.94], "Mg32": [10.26, 9.68, 6.6], "Mg34": [5.12, 8.4, 9.43], "Mg37": [4.51, 4.87, 6.14], "Mg42": [2.49, 0.13, 0.5], "O45": [9.22, 5.65, 8.31], "O47": [1.29, 6.19, 9.25], "O49": [9.74, 7.82, 5.99], "O50": [7.15, 3.33, 1.82], "O53": [-0.1, 0.61, 0.34], "O54": [0.97, 3.51, 7.63], "O56": [1.8, 3.34, 5.17], "O61": [1.4, 0.53, 9.28], "O62": [9.84, 4.96, 6.0], "O63": [6.74, 9.62, 10.03], "O66": [0.98, 8.59, 8.07], "O68": [6.06, 5.65, 8.06], "O75": [0.94, 8.76, 4.68], "O77": [10.05, 8.16, 2.56], "O79": [4.9, 7.82, 0.61], "O80": [3.38, 8.84, 7.34], "O81": [6.53, 4.67, 4.42], "O83": [7.44, 6.38, 6.16], "O86": [0.46, 1.06, 6.11], "O88": [8.62, 0.09, 8.17], "O89": [9.78, 3.16, 1.65], "O91": [6.77, 7.91, 8.02], "O95": [3.9, 4.39, 8.01], "O97": [3.43, 8.19, 4.67], "O98": [5.21, 6.94, 6.35], "O99": [3.77, 6.97, 9.03], "O101": [9.41, 8.27, 9.6], "O104": [9.42, 2.72, 9.07], "B105": [6.42, 6.81, 7.12]}}, {"charge": "0", "unpaired_electrons": 0, "lowest_of_the_charges_tried_at_fermi_levels": "above 0.84 eV", "formation_energy_in_r2scan_ev": 1.69, "bonds_of_the_added_B": "O at 1.44, O at 1.48, O at 1.52, O at 1.52 Å", "unpaired_electrons_tried_in_either_method": [0], "starts": {"HSE06": 2, "r²SCAN": 15}, "largest_force_ev_per_angstrom": 0.017, "relaxed_positions_of_atoms_that_moved_over_0.15_angstrom": {"Al1": [1.93, 7.42, 5.14], "Al2": [9.08, 6.93, 1.86], "Al6": [8.02, 1.73, 8.31], "Al8": [7.28, 6.31, 4.27], "Al9": [9.14, 6.34, 6.74], "Al13": [4.55, 8.56, 5.97], "Al21": [4.64, 5.34, 9.16], "Al24": [9.56, 8.51, 4.32], "Al25": [2.24, 7.29, 8.09], "Al26": [7.93, 8.95, 8.83], "Mg31": [1.4, 8.27, 1.97], "Mg32": [10.28, 9.65, 6.59], "Mg34": [5.15, 8.36, 9.39], "Mg37": [4.64, 4.92, 6.29], "Mg41": [4.73, 2.59, 8.03], "Mg44": [3.03, 6.93, 0.15], "O45": [9.21, 5.6, 8.4], "O49": [9.73, 7.77, 6.01], "O50": [7.13, 3.33, 1.81], "O63": [6.75, 9.59, 10.01], "O66": [1.01, 8.58, 8.05], "O68": [5.9, 5.56, 7.85], "O71": [3.12, 1.44, 7.24], "O75": [0.93, 8.77, 4.75], "O77": [10.07, 8.15, 2.6], "O79": [4.94, 7.83, 0.6], "O80": [3.42, 8.79, 7.31], "O81": [6.58, 4.63, 4.38], "O83": [7.51, 6.24, 6.17], "O88": [8.63, 0.05, 8.17], "O91": [6.79, 7.83, 8.02], "O95": [3.73, 4.27, 8.01], "O97": [3.43, 8.25, 4.63], "O98": [5.37, 7.04, 6.11], "O99": [3.78, 6.94, 9.01], "O101": [9.43, 8.26, 9.59], "O104": [9.25, 2.7, 9.22], "B105": [6.4, 6.68, 7.1]}}, {"charge": "−1", "unpaired_electrons": 1, "carriers": "on or beside the defect", "formation_energy_in_r2scan_ev": 6.52, "correction_included_in_hse06_ev": 0.29, "bonds_of_the_added_B": "O at 1.38, O at 1.44, O at 1.45 Å", "atoms_with_most_spin": [{"atom": "B105", "spin": 0.33}, {"atom": "Mg34", "spin": 0.13, "from_the_added_atom_angstrom": 2.5, "bonds": "O at 2.00, O at 2.01, O at 2.03, O at 2.10, O at 2.11 Å"}, {"atom": "Al13", "spin": 0.1, "from_the_added_atom_angstrom": 2.5, "bonds": "O at 1.78, O at 1.78, O at 1.79, O at 1.82 Å"}], "other_minima": [{"uncorrected_energy_over_this_in_hse06_ev": -0.47, "unpaired_electrons": 1, "carriers": "some trapped elsewhere in the film"}], "unpaired_electrons_tried_in_either_method": [1], "starts": {"HSE06": 2, "r²SCAN": 18}, "largest_force_ev_per_angstrom": 0.033, "relaxed_positions_of_atoms_that_moved_over_0.15_angstrom": {"Al1": [2.04, 7.42, 5.12], "Al9": [8.79, 6.43, 6.69], "Al13": [4.61, 8.63, 6.13], "Al14": [4.99, 1.52, 5.23], "Al24": [9.58, 8.44, 4.26], "Al26": [8.0, 8.97, 8.77], "Mg32": [10.21, 9.6, 6.59], "Mg33": [7.34, 3.55, 5.51], "Mg37": [4.46, 5.15, 6.23], "Mg43": [2.37, 10.03, 4.21], "O45": [8.98, 5.62, 8.4], "O49": [9.78, 7.69, 5.9], "O50": [7.19, 3.15, 1.55], "O58": [1.3, 5.99, 4.28], "O60": [5.37, 3.02, 6.09], "O64": [6.22, 1.52, 3.95], "O75": [1.02, 8.7, 4.56], "O76": [5.54, 10.08, 5.71], "O77": [10.03, 8.15, 2.53], "O81": [6.8, 4.34, 3.78], "O83": [7.58, 5.64, 5.69], "O88": [8.67, 0.13, 8.2], "O91": [7.55, 7.79, 7.48], "O97": [3.58, 8.2, 4.69], "O98": [5.38, 7.03, 6.41], "B105": [6.18, 7.33, 7.57]}}]}